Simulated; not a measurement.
{"series": "Core levels of the products of the adsorption of Ta(NMe2)5 on amorphous SiO₂", "what_changes": "how the surface is ended", "about": "These values are gathered from the members' own records, and the series may have further members that aren't given here. A pair of members is compared in the methods that have both. The methods disagree on it if two put it in opposite orders, each by more than any stated margin, and it's otherwise too close to tell if one is within that margin. Signs are counted likewise. A percentage is null where the mean size is within the margin. Agreement between methods doesn't show that they're right.", "quantities": [{"quantity": "Ta 4f7/2 binding energy from the clean face's vacuum level, in eV", "methods_and_checks": ["Plane-wave PAW DFT in VASP 6.6.1, as the difference of total energies with and without a core hole, corrected on a surface for the hole's periodic images. Each functional takes the same structure, which r²SCAN+rVV10 in our DFT code relaxed, mostly from a learned potential's proposal. Each element's binding energies are tied to one measured line, so the functionals' agreement on their size shows little, and it's their changes between members that test them. The runs have a frozen core, and on our test molecules r²SCAN's 2p shifts of Al, Si, P and S were on average 6 to 7% larger than all-electron PySCF's, by up to 0.6 eV, and some metals' were off by as large a share or more. A small shift whose initial- and final-state parts nearly cancel can be off by a larger one. A member with unlike atoms of an element gives the sort that its note names. Unless the quantity names an element, that atom can be of another element from one member to the next, as the one that binds comes first. Outside metals each face has its own zero, its vacuum level, so a change of binding energy between faces includes that of their potentials, and spectra wouldn't show it as it stands. Members can differ in their site and coverage, and their own records have the known errors."], "members": [{"member": "amorphous SiO₂ with 4.1 OH per nm²", "note": "4f7/2 of Ta in C10H31N5Ta, bonded to 5 N, and to O of the surface; its sort is unchecked against measurements", "r²SCAN": 29.98, "HSE06": 29.96, "PBEsol": 29.42}, {"member": "dried amorphous SiO₂, with strained, exposed Si and 1.4 free OH per nm²", "note": "4f7/2 of Ta in C8H24N4Ta, bonded to 4 N, and to O of the surface; its sort is unchecked against measurements", "r²SCAN": 30.2, "HSE06": 30.17, "PBEsol": 29.69}], "agreement": {"margin": 0.1, "all methods": {"on_each_member's_sign": {"agree": 2, "disagree": 0}, "on_each_pair's_order": {"agree": 1, "disagree": 0}}, "HSE06 against r²SCAN": {"on_each_member's_sign": {"agree": 2, "disagree": 0}, "on_each_pair's_order": {"agree": 1, "disagree": 0}, "mean_difference": -0.025, "mean_absolute_difference_as_percent_of_the_mean_size": 0.1, "mean_absolute_difference_in_changes_between_members_as_percent_of_their_mean_size": 4.5}, "PBEsol against r²SCAN": {"on_each_member's_sign": {"agree": 2, "disagree": 0}, "on_each_pair's_order": {"agree": 1, "disagree": 0}, "mean_difference": -0.535, "mean_absolute_difference_as_percent_of_the_mean_size": 1.8, "mean_absolute_difference_in_changes_between_members_as_percent_of_their_mean_size": 22.7}}}, {"quantity": "shift from free Ta(NMe2)5's Ta bonded to 5 N, in eV", "methods_and_checks": ["Plane-wave PAW DFT in VASP 6.6.1, as the difference of total energies with and without a core hole, corrected on a surface for the hole's periodic images. Each functional takes the same structure, which r²SCAN+rVV10 in our DFT code relaxed, mostly from a learned potential's proposal. Each element's binding energies are tied to one measured line, so the functionals' agreement on their size shows little, and it's their changes between members that test them. The runs have a frozen core, and on our test molecules r²SCAN's 2p shifts of Al, Si, P and S were on average 6 to 7% larger than all-electron PySCF's, by up to 0.6 eV, and some metals' were off by as large a share or more. A small shift whose initial- and final-state parts nearly cancel can be off by a larger one. A member with unlike atoms of an element gives the sort that its note names. Unless the quantity names an element, that atom can be of another element from one member to the next, as the one that binds comes first. Outside metals each face has its own zero, its vacuum level, so a change of binding energy between faces includes that of their potentials, and spectra wouldn't show it as it stands. Members can differ in their site and coverage, and their own records have the known errors."], "members": [{"member": "amorphous SiO₂ with 4.1 OH per nm²", "note": "4f7/2 of Ta in C10H31N5Ta, bonded to 5 N, and to O of the surface; counted from free Ta(NMe2)5's Ta bonded to 5 N; its sort is unchecked against measurements", "r²SCAN": 0.6, "HSE06": 0.62, "PBEsol": 0.52}, {"member": "dried amorphous SiO₂, with strained, exposed Si and 1.4 free OH per nm²", "note": "4f7/2 of Ta in C8H24N4Ta, bonded to 4 N, and to O of the surface; counted from free Ta(NMe2)5's Ta bonded to 5 N; its sort is unchecked against measurements", "r²SCAN": 0.82, "HSE06": 0.83, "PBEsol": 0.79}], "agreement": {"margin": 0.1, "all methods": {"on_each_member's_sign": {"agree": 2, "disagree": 0}, "on_each_pair's_order": {"agree": 1, "disagree": 0}}, "HSE06 against r²SCAN": {"on_each_member's_sign": {"agree": 2, "disagree": 0}, "on_each_pair's_order": {"agree": 1, "disagree": 0}, "mean_difference": 0.015, "mean_absolute_difference_as_percent_of_the_mean_size": 2.1, "mean_absolute_difference_in_changes_between_members_as_percent_of_their_mean_size": 4.5}, "PBEsol against r²SCAN": {"on_each_member's_sign": {"agree": 2, "disagree": 0}, "on_each_pair's_order": {"agree": 1, "disagree": 0}, "mean_difference": -0.055, "mean_absolute_difference_as_percent_of_the_mean_size": 7.7, "mean_absolute_difference_in_changes_between_members_as_percent_of_their_mean_size": 22.7}}}, {"quantity": "N 1s binding energy from the clean face's vacuum level, in eV", "methods_and_checks": ["Plane-wave PAW DFT in VASP 6.6.1, as the difference of total energies with and without a core hole, corrected on a surface for the hole's periodic images. Each functional takes the same structure, which r²SCAN+rVV10 in our DFT code relaxed, mostly from a learned potential's proposal. Each element's binding energies are tied to one measured line, so the functionals' agreement on their size shows little, and it's their changes between members that test them. The runs have a frozen core, and on our test molecules r²SCAN's 2p shifts of Al, Si, P and S were on average 6 to 7% larger than all-electron PySCF's, by up to 0.6 eV, and some metals' were off by as large a share or more. A small shift whose initial- and final-state parts nearly cancel can be off by a larger one. A member with unlike atoms of an element gives the sort that its note names. Unless the quantity names an element, that atom can be of another element from one member to the next, as the one that binds comes first. Outside metals each face has its own zero, its vacuum level, so a change of binding energy between faces includes that of their potentials, and spectra wouldn't show it as it stands. Members can differ in their site and coverage, and their own records have the known errors."], "members": [{"member": "amorphous SiO₂ with 4.1 OH per nm²", "note": "1s of N in C10H31N5Ta, bonded to H, 2 C and Ta; its sort is unchecked against measurements", "r²SCAN": 404.93, "HSE06": 405.02, "PBEsol": 404.94}, {"member": "dried amorphous SiO₂, with strained, exposed Si and 1.4 free OH per nm²", "note": "1s of N in C2H6N, bonded to 2 C, and to Si of the surface; its sort is unchecked against measurements", "r²SCAN": 404.49, "HSE06": 404.57, "PBEsol": 404.61}], "agreement": {"margin": 0.1, "all methods": {"on_each_member's_sign": {"agree": 2, "disagree": 0}, "on_each_pair's_order": {"agree": 1, "disagree": 0}}, "HSE06 against r²SCAN": {"on_each_member's_sign": {"agree": 2, "disagree": 0}, "on_each_pair's_order": {"agree": 1, "disagree": 0}, "mean_difference": 0.085, "mean_absolute_difference_as_percent_of_the_mean_size": 0.0, "mean_absolute_difference_in_changes_between_members_as_percent_of_their_mean_size": 2.3}, "PBEsol against r²SCAN": {"on_each_member's_sign": {"agree": 2, "disagree": 0}, "on_each_pair's_order": {"agree": 1, "disagree": 0}, "mean_difference": 0.065, "mean_absolute_difference_as_percent_of_the_mean_size": 0.0, "mean_absolute_difference_in_changes_between_members_as_percent_of_their_mean_size": 25.0}}}, {"quantity": "shift from free Ta(NMe2)5's N bonded to 2 C and Ta, in eV", "methods_and_checks": ["Plane-wave PAW DFT in VASP 6.6.1, as the difference of total energies with and without a core hole, corrected on a surface for the hole's periodic images. Each functional takes the same structure, which r²SCAN+rVV10 in our DFT code relaxed, mostly from a learned potential's proposal. Each element's binding energies are tied to one measured line, so the functionals' agreement on their size shows little, and it's their changes between members that test them. The runs have a frozen core, and on our test molecules r²SCAN's 2p shifts of Al, Si, P and S were on average 6 to 7% larger than all-electron PySCF's, by up to 0.6 eV, and some metals' were off by as large a share or more. A small shift whose initial- and final-state parts nearly cancel can be off by a larger one. A member with unlike atoms of an element gives the sort that its note names. Unless the quantity names an element, that atom can be of another element from one member to the next, as the one that binds comes first. Outside metals each face has its own zero, its vacuum level, so a change of binding energy between faces includes that of their potentials, and spectra wouldn't show it as it stands. Members can differ in their site and coverage, and their own records have the known errors."], "members": [{"member": "amorphous SiO₂ with 4.1 OH per nm²", "note": "1s of N in C10H31N5Ta, bonded to H, 2 C and Ta; counted from free Ta(NMe2)5's N bonded to 2 C and Ta (the mean of 5 such atoms, at 402.88 eV in r²SCAN, which lie from 402.74 to 403.32); its sort is unchecked against measurements", "r²SCAN": 2.05, "HSE06": 2.07, "PBEsol": 1.88}, {"member": "dried amorphous SiO₂, with strained, exposed Si and 1.4 free OH per nm²", "note": "1s of N in C2H6N, bonded to 2 C, and to Si of the surface; counted from free Ta(NMe2)5's N bonded to 2 C and Ta (the mean of 5 such atoms, at 402.88 eV in r²SCAN, which lie from 402.74 to 403.32); its sort is unchecked against measurements", "r²SCAN": 1.61, "HSE06": 1.62, "PBEsol": 1.56}], "agreement": {"margin": 0.1, "all methods": {"on_each_member's_sign": {"agree": 2, "disagree": 0}, "on_each_pair's_order": {"agree": 1, "disagree": 0}}, "HSE06 against r²SCAN": {"on_each_member's_sign": {"agree": 2, "disagree": 0}, "on_each_pair's_order": {"agree": 1, "disagree": 0}, "mean_difference": 0.015, "mean_absolute_difference_as_percent_of_the_mean_size": 0.8, "mean_absolute_difference_in_changes_between_members_as_percent_of_their_mean_size": 2.3}, "PBEsol against r²SCAN": {"on_each_member's_sign": {"agree": 2, "disagree": 0}, "on_each_pair's_order": {"agree": 1, "disagree": 0}, "mean_difference": -0.11, "mean_absolute_difference_as_percent_of_the_mean_size": 6.0, "mean_absolute_difference_in_changes_between_members_as_percent_of_their_mean_size": 27.3}}}, {"quantity": "C 1s binding energy from the clean face's vacuum level, in eV", "methods_and_checks": ["Plane-wave PAW DFT in VASP 6.6.1, as the difference of total energies with and without a core hole, corrected on a surface for the hole's periodic images. Each functional takes the same structure, which r²SCAN+rVV10 in our DFT code relaxed, mostly from a learned potential's proposal. Each element's binding energies are tied to one measured line, so the functionals' agreement on their size shows little, and it's their changes between members that test them. The runs have a frozen core, and on our test molecules r²SCAN's 2p shifts of Al, Si, P and S were on average 6 to 7% larger than all-electron PySCF's, by up to 0.6 eV, and some metals' were off by as large a share or more. A small shift whose initial- and final-state parts nearly cancel can be off by a larger one. A member with unlike atoms of an element gives the sort that its note names. Unless the quantity names an element, that atom can be of another element from one member to the next, as the one that binds comes first. Outside metals each face has its own zero, its vacuum level, so a change of binding energy between faces includes that of their potentials, and spectra wouldn't show it as it stands. Members can differ in their site and coverage, and their own records have the known errors."], "members": [{"member": "amorphous SiO₂ with 4.1 OH per nm²", "note": "1s of C in C10H31N5Ta, bonded to 3 H and N; its sort is unchecked against measurements", "r²SCAN": 290.65, "HSE06": 290.66, "PBEsol": 290.6}, {"member": "dried amorphous SiO₂, with strained, exposed Si and 1.4 free OH per nm²", "note": "1s of C in C8H24N4Ta, bonded to 3 H and N; its sort is unchecked against measurements", "r²SCAN": 290.87, "HSE06": 290.9, "PBEsol": 290.81}], "agreement": {"margin": 0.1, "all methods": {"on_each_member's_sign": {"agree": 2, "disagree": 0}, "on_each_pair's_order": {"agree": 1, "disagree": 0}}, "HSE06 against r²SCAN": {"on_each_member's_sign": {"agree": 2, "disagree": 0}, "on_each_pair's_order": {"agree": 1, "disagree": 0}, "mean_difference": 0.02, "mean_absolute_difference_as_percent_of_the_mean_size": 0.0, "mean_absolute_difference_in_changes_between_members_as_percent_of_their_mean_size": 9.1}, "PBEsol against r²SCAN": {"on_each_member's_sign": {"agree": 2, "disagree": 0}, "on_each_pair's_order": {"agree": 1, "disagree": 0}, "mean_difference": -0.055, "mean_absolute_difference_as_percent_of_the_mean_size": 0.0, "mean_absolute_difference_in_changes_between_members_as_percent_of_their_mean_size": 4.5}}}, {"quantity": "shift from free Ta(NMe2)5's C bonded to 3 H and N, in eV", "methods_and_checks": ["Plane-wave PAW DFT in VASP 6.6.1, as the difference of total energies with and without a core hole, corrected on a surface for the hole's periodic images. Each functional takes the same structure, which r²SCAN+rVV10 in our DFT code relaxed, mostly from a learned potential's proposal. Each element's binding energies are tied to one measured line, so the functionals' agreement on their size shows little, and it's their changes between members that test them. The runs have a frozen core, and on our test molecules r²SCAN's 2p shifts of Al, Si, P and S were on average 6 to 7% larger than all-electron PySCF's, by up to 0.6 eV, and some metals' were off by as large a share or more. A small shift whose initial- and final-state parts nearly cancel can be off by a larger one. A member with unlike atoms of an element gives the sort that its note names. Unless the quantity names an element, that atom can be of another element from one member to the next, as the one that binds comes first. Outside metals each face has its own zero, its vacuum level, so a change of binding energy between faces includes that of their potentials, and spectra wouldn't show it as it stands. Members can differ in their site and coverage, and their own records have the known errors."], "members": [{"member": "amorphous SiO₂ with 4.1 OH per nm²", "note": "1s of C in C10H31N5Ta, bonded to 3 H and N; counted from free Ta(NMe2)5's C bonded to 3 H and N; its sort is unchecked against measurements", "r²SCAN": -0.02, "HSE06": -0.03, "PBEsol": -0.05}, {"member": "dried amorphous SiO₂, with strained, exposed Si and 1.4 free OH per nm²", "note": "1s of C in C8H24N4Ta, bonded to 3 H and N; counted from free Ta(NMe2)5's C bonded to 3 H and N; its sort is unchecked against measurements", "r²SCAN": 0.2, "HSE06": 0.21, "PBEsol": 0.17}], "agreement": {"margin": 0.1, "all methods": {"on_each_member's_sign": {"agree": 1, "disagree": 0, "too_close_to_tell": 1}, "on_each_pair's_order": {"agree": 1, "disagree": 0}}, "HSE06 against r²SCAN": {"on_each_member's_sign": {"agree": 1, "disagree": 0, "too_close_to_tell": 1}, "on_each_pair's_order": {"agree": 1, "disagree": 0}, "mean_difference": 0.0, "mean_absolute_difference_as_percent_of_the_mean_size": 9.1, "mean_absolute_difference_in_changes_between_members_as_percent_of_their_mean_size": 9.1}, "PBEsol against r²SCAN": {"on_each_member's_sign": {"agree": 1, "disagree": 0, "too_close_to_tell": 1}, "on_each_pair's_order": {"agree": 1, "disagree": 0}, "mean_difference": -0.03, "mean_absolute_difference_as_percent_of_the_mean_size": 27.3, "mean_absolute_difference_in_changes_between_members_as_percent_of_their_mean_size": 0.0}}}, {"quantity": "shift from the substrate's own line, of a surface atom that the species has changed, in eV", "methods_and_checks": ["Plane-wave PAW DFT in VASP 6.6.1, as the difference of total energies with and without a core hole, corrected on a surface for the hole's periodic images. Each functional takes the same structure, which r²SCAN+rVV10 in our DFT code relaxed, mostly from a learned potential's proposal. Each element's binding energies are tied to one measured line, so the functionals' agreement on their size shows little, and it's their changes between members that test them. The runs have a frozen core, and on our test molecules r²SCAN's 2p shifts of Al, Si, P and S were on average 6 to 7% larger than all-electron PySCF's, by up to 0.6 eV, and some metals' were off by as large a share or more. A small shift whose initial- and final-state parts nearly cancel can be off by a larger one. A member with unlike atoms of an element gives the sort that its note names. Unless the quantity names an element, that atom can be of another element from one member to the next, as the one that binds comes first. Outside metals each face has its own zero, its vacuum level, so a change of binding energy between faces includes that of their potentials, and spectra wouldn't show it as it stands. Members can differ in their site and coverage, and their own records have the known errors."], "members": [{"member": "amorphous SiO₂ with 4.1 OH per nm²", "note": "1s of surface O bonded to Si, and to Ta of the species; its sort is unchecked against measurements", "r²SCAN": -2.09, "HSE06": -2.08, "PBEsol": -2.01}, {"member": "dried amorphous SiO₂, with strained, exposed Si and 1.4 free OH per nm²", "note": "2p3/2 of surface Si bonded to 3 O, and to N of the species; its sort is unchecked against measurements", "r²SCAN": -0.53, "HSE06": -0.52, "PBEsol": -0.5}], "agreement": {"margin": 0.1, "all methods": {"on_each_member's_sign": {"agree": 2, "disagree": 0}, "on_each_pair's_order": {"agree": 1, "disagree": 0}}, "HSE06 against r²SCAN": {"on_each_member's_sign": {"agree": 2, "disagree": 0}, "on_each_pair's_order": {"agree": 1, "disagree": 0}, "mean_difference": 0.01, "mean_absolute_difference_as_percent_of_the_mean_size": 0.8, "mean_absolute_difference_in_changes_between_members_as_percent_of_their_mean_size": 0.0}, "PBEsol against r²SCAN": {"on_each_member's_sign": {"agree": 2, "disagree": 0}, "on_each_pair's_order": {"agree": 1, "disagree": 0}, "mean_difference": 0.055, "mean_absolute_difference_as_percent_of_the_mean_size": 4.2, "mean_absolute_difference_in_changes_between_members_as_percent_of_their_mean_size": 3.2}}}]}